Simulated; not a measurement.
{"formula": "Zr6Zn5Al", "space_group": "Immm", "property": "optical response and colour of a metal", "method": {"name": "r²SCAN", "program": "dft", "known_error": "In our tests on 21 metals, its reflectance near 633 nm missed the measured one by 4 percentage points in the median, but by 19 to 28 in copper, TiN and AuAl₂, and in an earlier test by 38 in VN."}, "notes": ["The spectrum is that of independent particles, without local fields or spin–orbit coupling. The free electrons' damping isn't calculated, but taken as 0.1 eV. The transitions between bands are smeared by 0.1 eV, and their lifetimes, which would smooth peaks and dips, are left out.", "A reflectance is a flat surface's at normal incidence, and the colour is that of its mirror reflection in daylight. They and ε are means over polarisations. The film is free-standing and has that mean ε, and the sunlight is AM1.5G. The sphere is far smaller than the wavelength, and a value for a range is a mean over photon energy.", "The lowest plasmon is taken as the first energy at which ε₁ rises through zero with an ε₂ under 2, or under 5 if that zero is sharp. The strongest peak of energy loss can lie far higher. Over 8 eV ε₁ often grazes zero, so the plasmon can be many eV wide, and another zero could have counted. Its energy hasn't been tested against measurement."], "values": {"unscreened_plasma_energy_of_free_electrons_eV": 2.88, "least_unscreened_plasma_energy_over_polarisations_eV": 2.81, "polarisation_of_plasmon_and_onset": "none, as they are those of the mean ε", "lowest_plasmon_eV": 15.29, "interband_onset_eV": null, "reflectance_percent": {"450 nm": 55, "550 nm": 58, "633 nm": 57, "650 nm": 56}, "permittivity_at_633_nm": {"ε1": 7.7, "ε2": 30}, "interband_ε2": {"0.5 eV": 30, "0.75 eV": 31, "1 eV": 25, "1.25 eV": 23, "1.5 eV": 23, "2 eV": 30, "3 eV": 16, "5 eV": 6.8}, "colour_CIELAB": {"L*": 81, "a*": -2, "b*": 2, "C*": 3}, "sunlight_absorbed_by_an_opaque_piece_percent": 45, "daylight_through_a_10_nm_film_percent": 16, "width_of_hyperbolic_range_eV": 0.0, "absorption_of_a_small_sphere_in_water_um2_per_um3": {"400 to 700 nm": 12, "700 to 1350 nm": 4.2}, "mean_interband_ε2_from_800_to_2500_nm": 26}, "structure": {"cell": {"a": 4.694, "b": 6.729, "c": 14.081}, "sites": [["Zr", "4g", 0, 0.2453, 0], ["Zr", "8l", 0, 0.2522, 0.3319], ["Zn", "2b", 0, 0.5, 0.5], ["Zn", "4i", 0, 0, 0.1672], ["Zn", "4j", 0.5, 0, 0.3343], ["Al", "2c", 0.5, 0.5, 0]], "relaxed_in": "r²SCAN", "starting_structure": "a calculated one from the Alexandria database"}, "ground_state": {"method": "r²SCAN", "program": "dft", "energy_above_hull_meV_per_atom": 34, "magnetic_order": "none"}, "notes_on_the_results": {"notes": ["The free electrons' plasma energy is 2.88 eV (2.9 along a, 2.8 along b and 2.9 along c). The mean ε₁ first rises through zero at 0.47 eV, but with an ε₂ of 36 that is too damped to count as a plasmon. The lowest zero that is sharp, or has little loss, is the plasmon at 15.29 eV.", "Up to 8 eV, the mean ε₂ of the transitions between bands has local peaks of 30 at 2.0 eV and 11 at 7.6 eV. It is already over 1 at 0.3 eV, the lowest energy that is looked at, so no onset is given. A clear window, in which it stays under 1 just above the plasmon, is looked for only where the plasmon lies under 5 eV.", "The absorption of a small sphere of it in water has no strong, clear peak between 0.5 and 5 eV, but rises to 72 μm² per μm³ by 5 eV. The sphere's plasmon needs ε₁ near −3.5 and a small ε₂.", "From 5.69 eV to 5.82 eV, ε₁ is negative for one polarisation and positive for another, and that is the widest of several such stretches. But to count as hyperbolic it has to be larger in size than ε₂ in both, and no such range is 0.05 eV wide. Within that stretch it comes nearest at 5.76 eV, where ε is −0.12 + 5.5i along a, −0.33 + 5.5i along b and 0.33 + 5.3i along c."]}, "run_times": {"this_property": ["r²SCAN single point with independent-particle optics (12 atoms, 243 k-points, 164 bands, k·p interpolation between the k-points): 2.4 min on 4 vCPUs (AMD EPYC)."]}}